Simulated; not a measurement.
{"formula": "LiNbO2", "space_group": "R3m", "property": "point defect", "of": {"defect": "Cl on O's site", "site": ["O", "3a", 0, 0, 0.4216]}, "method": {"name": "DD-RSH-CAM supercell at one k-point, with the atoms held where r²SCAN left them after a search in PBEsol, and corrected for its size", "program": "VASP 6.6.1, with our DFT code for the band gap and the permittivities, and pydefect 0.10.1 for the correction", "known_error": "Seventeen donors' levels were 0.19 eV from measured ones on average, but the six deeper than 0.1 eV were 0.4 off and the worst 1.7."}, "notes": ["The remaining notes are on the crystal's structure and ground state.", "The gap in r²SCAN is typically 20 to 30% too narrow, by our tests."], "caution": "Some of these results are doubtful; see the notes after them.", "structure": {"cell": {"a": 2.896, "c": 15.904}, "sites": [["Li", "3a", 0, 0, 0], ["Nb", "3a", 0, 0, 0.1717], ["O", "3a", 0, 0, 0.4216], ["O", "3a", 0, 0, 0.5889]], "relaxed_in": "r²SCAN", "starting_structure": "a calculated one from the Alexandria database"}, "values": {"stable_charges": null, "transition_levels": null}, "ground_state": {"method": "r²SCAN", "program": "our DFT code", "energy_above_hull_meV_per_atom": 26, "magnetic_order": "none"}, "notes_on_the_results": {"notes": ["Charges from +1 to −3 were calculated, in a supercell of 80 atoms whose images lie 9.9 Å apart. There, at one mean-value k-point, away from Γ, VASP relaxed 20 defect structures with PBEsol, and then, with r²SCAN, the best at each charge that the defect held. A relaxation stops, often at its first step in the second functional, once it is predicted to gain under 4 meV more in the first or 8 meV in the second, and that gain is counted. One that runs out of steps may have up to 50 meV left. The size correction (after Kumagai and Oba) uses a static permittivity of 8.3 to 18.1 by axis. Of two sites it is on the one that is lowest at a charge of +1, by 0.22 eV in PBEsol. Its other charges were started only there, and on another site its levels may differ.", "VASP then ran DD-RSH-CAM on five of the defect's structures and on the perfect cell, with the atoms held. Those are the states that were stable in r²SCAN or might become so, and the hybrid hasn't tested any other charge. The valence-band top is the perfect cell's highest level, moved by r²SCAN's step from its k-point to the true top, and the gap of 2.6 eV is DD-RSH-CAM's by our DFT code. DD-RSH-CAM's share of exact exchange falls from 100% at short range to 12% at long range, which is the inverse of the crystal's electronic permittivity, and is half way between at 0.3 Å. Where a band edge is made of d levels whose shell isn't full, DD-RSH-CAM's gap can be far too wide: by 1 to 3 eV in the monoxides from MnO to NiO (Liu et al., 2020, J. Phys.: Condens. Matter 32, 015502). In our tests it is 0.7 eV too wide in TiO₂, whose shell is empty, and in LiCoO₂, whose cobalt has no moment, it is 6.5 eV where HSE06 gives 4.2.", "Its levels in DD-RSH-CAM aren't settled, since at a charge of −2 a carrier has a wide orbital, which in so small a cell gains up to 0.2 eV too much by exchange with itself.", "Counting from the valence-band top, the study from r²SCAN's energies, in HSE06's gap of 2.4 eV, has (+1/0) at 1.52 eV; (0/−1) at 1.89 eV. That puts (+1/0) 0.93 eV and (0/−1) 0.56 eV below HSE06's conduction-band bottom. Not all of that study's levels are settled.", "These further numbers aren't settled. By DD-RSH-CAM's own states, at +1, 0, −1, −2 and −3, (+1/0) lies 0.84 eV below the conduction-band bottom, (0/−1) lies 0.41 eV below the conduction-band bottom and (−1/−2) lies 0.11 eV below the conduction-band bottom. The energy of so spread an electron depends on the cell. At its one k-point, the perfect crystal's lowest empty level lies 0.00 eV above the conduction-band bottom, and the electron gains up to 0.25 eV by exchange with itself.", "The remaining notes are on the crystal's structure and ground state.", "The crystal lies 26 meV per atom above another structure of this formula, a measured one (COD 1008671) in space group P6_3/mmc."]}, "run_times": {"this_property": ["Our DFT code, r²SCAN DFPT permittivity and Born charges with their ground state (4 atoms, 400 k-points, further k-points of its own for the field's response): 17 s on 4 vCPUs (AMD EPYC).", "Our DFT code, RPA@r²SCAN dielectric matrix at one q-point with its ground state (4 atoms, 16 k-points, 346 empty bands, 150 eV screening cutoff): 3 s on 4 vCPUs (AMD EPYC).", "Our DFT code, DD-RSH-CAM single point (4 atoms, 256 k-points): 8 s on 16 vCPUs (AMD EPYC).", "Our DFT code, DD-RSH-CAM's screened stand-in single point with band energies (4 atoms, 256 k-points, bands at 2 k-points): 11 s on 16 vCPUs (AMD EPYC).", "Our DFT code, r²SCAN single point (4 atoms, 256 k-points): 6 s on 4 vCPUs (AMD EPYC).", "Our DFT code, HSE06 single point with band energies (4 atoms, 256 k-points, bands at 2 k-points): 16 s on 16 vCPUs (AMD EPYC).", "Our DFT code, r²SCAN single point with band energies (4 atoms, 500 k-points, bands at 4 k-points): 5 s on 4 vCPUs (AMD EPYC).", "Our DFT code, r²SCAN DFPT Γ-point phonons, permittivity and Born charges with their ground state (4 atoms, 400 k-points, further k-points of its own for the field's response): 21 s on 4 vCPUs (AMD EPYC).", "pydefect, finite-size charge corrections, 28 runs: 2 to 3 s each on 4 vCPUs (AMD EPYC), summing to 61 s.", "Its runs, timed or not, include those on the perfect crystal, and the semilocal search for the defect's structures."]}}